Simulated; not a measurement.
{"subject": "Diffusion of one Cu adatom on one layer of pseudomorphic Ag on W(110)", "series": ["Adatoms on one layer of pseudomorphic Ag on W(110), in which the adatom changes", "Cu adatoms on W(110), with a pseudomorphic cap beneath them, in which the cap changes"], "substrate": "The cell has Ag₁₆W₄₈ and one adatom, in 10.95 × 10.95 Å at 109°, and is 22.2 Å high. It was cut from the bcc crystal (a = 3.162 Å in r²SCAN+rVV10), with close-packed rows along x, and its lowest 32 atoms are held. The added element's arrangement is a chosen model, begun on the sites that continue the metal's own stacking, and wasn't compared with others, such as mixed, clustered or misfitted ones. The clean slab was relaxed in each semilocal method, also from one random shake, after which it distorted by up to 0.31 Å in PBEsol (which lowers the cell by 0.06 eV) and by up to 0.29 Å in RPBE (which lowers the cell by 0.02 eV). Each method keeps its own lowest structure, and the others' began from r²SCAN+rVV10's. The lowest site's slab was also relaxed without its adatom. That found nothing lower in r²SCAN+rVV10, PBEsol and RPBE. No other reconstruction was tried, whatever the real face does.", "method": {"r²SCAN+rVV10": "Plane-wave PAW in the DFT code, with a cutoff of 450 eV (the middle of a smooth one), 3 × 3 k-points centred on Γ, Gaussian smearing of 0.15 eV extrapolated to zero, and a dipole correction. Sites and saddles were run without spin, unless a test of each found a lower magnetic state. Each site and saddle is converged to 0.03 eV/Å on DFT's own forces, and each saddle's DFT curvature along its path is negative or nearly zero, unless a doubt says otherwise. Forces had an SCF tolerance of 1e-6 eV an atom, which is looser than the default. Each energy had the default, and the program's search for lower electronic states.", "PBEsol": "Converged in the same way at its own lattice constant (-0.2%), with a cutoff of 420 eV. Its points began at r²SCAN+rVV10's, and it had no search of its own for other sites or paths.", "RPBE": "Converged in the same way at its own lattice constant (+1.1%), with a cutoff of 420 eV. It had a search of its own, from r²SCAN+rVV10's paths.", "search": "The learned potential PET-MAD-S v1.6.0, corrected to this case's 31 r²SCAN+rVV10 points, proposed the structures. From 6 unlike places it found 1 site and traced 3 paths between sites, and 6 exchanges with one surface atom, of which DFT followed the lowest if it came within about 0.6 eV of the hops. Every energy here is DFT's, but which sites a saddle joins, and the stability of each point in other directions, rest on that corrected potential.", "left_out": "The energies have no zero-point or thermal part, and no spin–orbit coupling. The cell is neutral, and the surface has no defects but those named."}, "known_errors": ["No measurement on a strained, capped, alloyed or partly covered metal was compared. Against 87 measured barriers on flat faces, mostly of metals, r²SCAN+rVV10's median error is 26% (0.08 eV), more often too high than too low, which misses our mark of 20%. Between cases that share an adatom or a substrate and differ by over 0.1 eV, it has the right order in 169 of 186 pairs, with a mean error of 47% of the mean difference. The measurements have errors too, and those of different laboratories sometimes differ severalfold. On the 67 that all three have, the median errors are 25% in r²SCAN+rVV10, 26% in PBEsol and 19% in RPBE.", "Against 26 measured adsorption energies of metal atoms, nearly all on metals, r²SCAN+rVV10's median error is 26% (0.53 eV; always guessing the measured median gives 15%), and it binds too strongly in 21. That misses our mark of 10%.", "A harder search from other starts, begun on another potential, was made for 24 random cases of this sort. It changed none of 31 barriers by over 0.03 eV, and 2 more had a value in only one of the searches. Rearranged structures are only met by chance, and it met one over 0.1 eV below the usual search's lowest in 1 of those cases. In one its lowest site was 1.6 eV (20%) higher.", "In 15 random cases on flat metals, two more layers with a finer k-mesh and more vacuum changed barriers by a mean of 0.01 eV (2% of their mean size) and at most 0.03 eV, and adsorption energies by a mean of 0.04 eV (1% or less of their mean size) and at most 0.14 eV. In 1 case the larger cell gave no barrier. In one more the two cells' lowest sites were unlike structures, 2.8 eV apart.", "In 11 random cases on flat metals, a wider cell changed barriers by a mean of 0.01 eV (3% of their mean size) and at most 0.07 eV, and adsorption energies by a mean of 0.04 eV (1% of their mean size) and at most 0.11 eV. In one more the two cells' lowest sites were unlike structures, 1.1 eV apart."], "meanings": "An adsorption energy is from the clean slab and the free atom, and is negative where the atom binds. A barrier for hopping is the highest saddle on the lowest route that was found from the adatom's lowest site to a copy of it, less that site's energy. A structure counts as rearranged, and not as a site, if an atom of the slab has left its place, or if the adatom lies over 2 Å below where it would touch the slab from above (by covalent radii). In an exchange the adatom takes a surface atom's place, and that atom becomes the adatom. Its barrier also counts from the lowest site.", "doubts": ["Some of these results are doubtful; see the notes after them."], "energies_eV": {"barrier for hopping, in the easiest direction": {"r²SCAN+rVV10": 0.299, "PBEsol": 0.322, "RPBE": 0.232}, "barrier for exchange with a surface atom": {"r²SCAN+rVV10": 0.828, "PBEsol": 0.925, "RPBE": 0.51}, "adsorption energy": {"r²SCAN+rVV10": -3.138, "PBEsol": -3.074, "RPBE": -2.233}}, "agreement_between_methods": ["The barrier for hopping spans 0.090 eV among these 3 methods, or 32% of their mean size.", "The adsorption energy spans 0.905 eV among these 3 methods, or 32% of their mean size.", "Of the easiest hop and exchange, the easiest hop is lower in r²SCAN+rVV10, PBEsol and RPBE.", "They agree on the sign of each energy that more than one of them gives."], "rates_per_second": {"about": "At 25, 100, 250 and 400 °C, for crossing one copy of that saddle from the site that its barrier counts from, by transition-state theory with no tunnelling or recrossing. Every method takes r²SCAN+rVV10's prefactors, which treat the adatom alone, on a held slab, as a quantum harmonic oscillator. The prefactors haven't been checked against measurements, and an error of 0.1 eV in a barrier changes a rate 49-fold at 25 °C and 5.6-fold at 400 °C.", "hopping, in the easiest direction": {"prefactor": "2.2e12, 2.2e12, 2.2e12, 2.2e12 (from vibrations of 2.1, 3.8 and 4.9 THz at the site, and 3.4 and 5.4 THz across the saddle)", "r²SCAN+rVV10": "1.9e7, 2.0e8, 2.9e9, 1.3e10", "PBEsol": "7.9e6, 9.8e7, 1.7e9, 8.4e9", "RPBE": "2.6e8, 1.6e9, 1.3e10, 4.0e10", "fastest_over_slowest": "33, 16, 7.4, 4.7"}, "exchange with a surface atom": {"prefactor": "2.2e12, 2.2e12, 2.2e12, 2.2e12 (assumed to be that for hopping in the easiest direction, so these rates may be tenfold off or more)", "r²SCAN+rVV10": "2.2e-2, 1.4e1, 2.3e4, 1.4e6", "PBEsol": "5.0e-4, 7.0e-1, 2.7e3, 2.6e5", "RPBE": "5.2e3, 2.8e5, 2.7e7, 3.3e8", "fastest_over_slowest": "1.0e7, 4.0e5, 1.0e4, 1.3e3"}}, "routes_in_r²SCAN+rVV10": {"barrier for hopping, in the easiest direction": "Routes of this height span the whole plane. On the corrected potential one of them has 2 moves, of 2.4 and 0.4 Å, and advances by (-2.7, 0.0) Å.", "barrier for exchange with a surface atom": "On the corrected potential the Ag atom that is pushed out ends 2.8 Å from where the adatom was, along [001]."}, "sites_and_saddles_in_r²SCAN+rVV10": {"lowest site": {"place": "0.2 Å from a long bridge (the lattice's own site)", "nearest_neighbours_A": "2 Ag at 2.50, 1 Ag at 2.70, 1 Ag at 2.72", "height_over_the_clean_slab's_outermost_atom_A": 1.76, "most_displaced_atom_of_the_slab": "Ag, by 0.31 Å", "adatom's_Bader_charge_e": 0.04, "adatom's_Hirshfeld_moment_muB": 0.0, "change_in_the_work_function_eV": -0.09, "atoms_around_the_adatom_A": "Cu 0.00 0.00 0.00; Ag -1.02 -1.39 -1.80; Ag 0.97 1.42 -1.80; Ag 1.72 -1.21 -1.70; Ag -1.75 1.24 -1.67; W -0.17 0.12 -4.15"}, "saddle of the hop": {"energy_over_the_lowest_site_eV": 0.299, "place": "a short bridge", "nearest_neighbours_A": "2 Ag at 2.46", "height_over_the_clean_slab's_outermost_atom_A": 1.91, "most_displaced_atom_of_the_slab": "Ag, by 0.19 Å", "adatom's_Bader_charge_e": 0.04, "adatom's_Hirshfeld_moment_muB": 0.0, "change_in_the_work_function_eV": -0.15, "adatom's_rough_share_of_the_motion_along_the_path": 0.93, "atoms_around_the_adatom_A": "Cu 0.00 0.00 0.00; Ag -1.43 0.09 -2.00; Ag 1.43 -0.09 -2.00; Ag 0.42 2.44 -1.79; Ag -0.42 -2.44 -1.79; Ag -2.31 2.67 -1.89; Ag 2.31 -2.67 -1.89"}, "saddle of the exchange": {"energy_over_the_lowest_site_eV": 0.828, "nearest_neighbours_A": "1 Ag at 2.47, 1 Ag at 2.52, 1 Ag at 2.54, 1 Ag at 2.55", "height_over_the_clean_slab's_outermost_atom_A": 1.49, "most_displaced_atom_of_the_slab": "Ag, by 2.02 Å, with its neighbours 1 Cu at 2.47, 1 Ag at 2.73, 2 Ag at 2.74 Å", "adatom's_Bader_charge_e": 0.04, "adatom's_Hirshfeld_moment_muB": 0.0, "change_in_the_work_function_eV": 0.01, "adatom's_rough_share_of_the_motion_along_the_path": 0.49, "atoms_around_the_adatom_A": "Cu 0.00 0.00 0.00; Ag -1.43 -2.01 0.17; Ag 1.16 1.62 -1.54; Ag -1.58 1.31 -1.50; Ag 1.78 -1.06 -1.48; W 0.24 0.11 -3.84; Ag 0.09 -3.56 -1.50; Ag -3.38 -1.11 -1.52"}, "end of the exchange": {"nearest_neighbours_A": "1 Ag at 2.50, 1 W at 2.51, 1 W at 2.59, 2 Ag at 2.65, 2 Ag at 2.70, 2 W at 2.97", "height_over_the_clean_slab's_outermost_atom_A": -0.39, "most_displaced_atom_of_the_slab": "Ag, by 2.15 Å, with its neighbours 1 Cu at 2.50, 1 Ag at 2.76, 2 Ag at 2.83 Å", "place": "in the place of the atom that it pushed out", "adatom's_Bader_charge_e": -0.15, "adatom's_Hirshfeld_moment_muB": 0.0, "change_in_the_work_function_eV": -0.17, "atoms_around_the_adatom_A": "Cu 0.00 0.00 0.00; Ag -0.68 -0.97 2.20; W 0.90 1.28 -1.96; W -0.95 -1.35 -1.99; Ag -0.89 2.47 0.41; Ag 2.62 -0.01 0.41; Ag 0.84 -2.54 0.42; Ag -2.67 -0.05 0.42; W 1.79 -1.32 -1.97; W -1.84 1.25 -1.97; Ag 1.83 2.60 0.40; Ag -1.90 -2.68 0.41; W -0.03 -0.03 -4.17"}}, "in_the_other_searches": {"RPBE": {"lowest site": {"place": "0.3 Å from a long bridge (the lattice's own site)", "nearest_neighbours_A": "2 Ag at 2.58, 1 Ag at 2.79, 1 Ag at 2.81", "size_of_the_adatom's_moment_muB": 0.0}, "saddle of the easiest hop": {"place": "0.3 Å from a short bridge", "nearest_neighbours_A": "1 Ag at 2.54, 1 Ag at 2.55", "size_of_the_adatom's_moment_muB": 0.0}}}, "clean_surface": {"work_function_eV": {"r²SCAN+rVV10": 4.54, "PBEsol": 4.6, "RPBE": 4.26}, "top_layer's_d_band_centre_from_the_Fermi_level_eV": {"r²SCAN+rVV10": {"Ag": -4.52}}}, "free_atom": {"moment_muB": {"r²SCAN+rVV10": 1.0, "PBEsol": 1.0, "RPBE": 1.0}}, "notes_on_the_results": {"doubts": ["The clean slab takes another structure in PBEsol and RPBE than in r²SCAN+rVV10, so their values are for unlike surfaces."]}, "run_times": ["r²SCAN+rVV10 relaxation of a bulk metal in the DFT code (1 atoms): 9 s on 8 vCPUs (AMD EPYC).", "r²SCAN+rVV10 relaxation of a clean slab (64 atoms): 384 s on 16 vCPUs (AMD EPYC).", "search for sites and paths on the learned potential PET-MAD-S v1.6.0 (65 atoms): 192 s on 8 vCPUs (AMD EPYC).", "r²SCAN+rVV10 single points that steer the search in the DFT code, 4 runs (65 atoms): 36 to 227 s each on 16 vCPUs (AMD EPYC, Intel Xeon).", "search for sites and paths on the learned potential PET-MAD-S v1.6.0, corrected to the DFT points so far, 17 runs (65 atoms): 192 to 678 s each on 8 vCPUs (AMD EPYC, Intel Xeon).", "r²SCAN+rVV10 points that settle a minimum, and its search for lower states, in the DFT code, 4 runs (65 atoms): 452 to 1,404 s each on 16 vCPUs (AMD EPYC, Intel Xeon).", "r²SCAN+rVV10 points that settle a saddle, and its search for lower states, in the DFT code, 3 runs (65 atoms): 499 to 625 s each on 16 vCPUs (AMD EPYC).", "r²SCAN+rVV10 single point of a clean slab, with the search for lower states, in the DFT code (64 atoms): 470 s on 16 vCPUs (AMD EPYC).", "r²SCAN+rVV10 states of a free atom in the DFT code (1 atoms): 31 s on 8 vCPUs (AMD EPYC).", "r²SCAN+rVV10 single points for the adatom's vibrations in the DFT code, 2 runs (65 atoms): 246 to 706 s each on 16 vCPUs (AMD EPYC, Intel Xeon).", "PBEsol relaxation of a bulk metal in the DFT code (1 atoms): 8 s on 8 vCPUs (AMD EPYC).", "PBEsol relaxation of a clean slab, 2 runs (64 atoms): 21 to 218 s each on 16 vCPUs (AMD EPYC).", "PBEsol single point of a clean slab, with the search for lower states, in the DFT code (64 atoms): 942 s on 16 vCPUs (Intel Xeon).", "PBEsol states of a free atom in the DFT code (1 atoms): 11 s on 8 vCPUs (AMD EPYC).", "PBEsol points that settle a minimum, and its search for lower states, in the DFT code (65 atoms): 558 s on 16 vCPUs (AMD EPYC 9755).", "PBEsol points that settle a saddle, and its search for lower states, in the DFT code, 2 runs (65 atoms): 274 to 297 s each on 16 vCPUs (AMD EPYC).", "RPBE relaxation of a bulk metal in the DFT code (1 atoms): 7 s on 8 vCPUs (AMD EPYC).", "RPBE relaxation of a clean slab, 2 runs (64 atoms): 26 to 235 s each on 16 vCPUs (AMD EPYC).", "RPBE single point of a clean slab, with the search for lower states, in the DFT code (64 atoms): 835 s on 16 vCPUs (Intel Xeon).", "RPBE states of a free atom in the DFT code (1 atoms): 11 s on 8 vCPUs (AMD EPYC).", "RPBE points that settle a minimum, and its search for lower states, in the DFT code (65 atoms): 558 s on 16 vCPUs (AMD EPYC 9755).", "RPBE points that settle a saddle, and its search for lower states, in the DFT code, 2 runs (65 atoms): 261 to 504 s each on 16 vCPUs (AMD EPYC, AMD EPYC 9755).", "RPBE single points that steer the search in the DFT code, 7 runs (65 atoms): 10 to 21 s each on one H100.", "RPBE points that settle a minimum, and its search for lower states, in the DFT code, 5 runs (65 atoms): 31 to 55 s each on one H100.", "RPBE points that settle a saddle, and its search for lower states, in the DFT code, 7 runs (65 atoms): 28 to 42 s each on one H100.", "PBEsol points that settle a saddle, and its search for lower states, in the DFT code (65 atoms): 32 s on one H100.", "r²SCAN+rVV10 relaxation of a clean slab (64 atoms): 14 s on one H100.", "r²SCAN+rVV10 single point of a clean slab, with the search for lower states, in the DFT code (64 atoms): 36 s on one H100.", "PBEsol relaxation of a clean slab (64 atoms): 18 s on one H100.", "PBEsol single point of a clean slab, with the search for lower states, in the DFT code (64 atoms): 18 s on one H100.", "RPBE relaxation of a clean slab (64 atoms): 19 s on one H100.", "RPBE single point of a clean slab, with the search for lower states, in the DFT code (64 atoms): 21 s on one H100."]}